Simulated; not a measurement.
{"formula": "BaSrZrS4", "space_group": "I4mm", "property": "spin–orbit splittings at the band edges", "method": {"name": "r²SCAN with spin–orbit coupling", "program": "dft", "known_error": "In our tests on 11 semiconductors with no atom heavier than tellurium, r²SCAN's split-off energies were typically 5% under the measured ones (in Carrier and Wei, arXiv:cond-mat/0403409), while its gaps are usually too narrow, and its spin splittings have had only one test against measurement (Sakano et al., arXiv:1205.3005)."}, "notes": ["The bands, and so the gap, were made self-consistent with spin–orbit coupling, with no atom moved.", "Coordinates of k are in the reciprocal axes of the conventional cell."], "caution": "The crystal's structure or ground state is in some doubt; see the notes after the results.", "values": {"r²SCAN_gap_without_the_coupling_eV": 0.78, "r²SCAN_gap_with_the_coupling_eV": 0.78, "valence_top_at": "zone-boundary point k = (0.5, 0.5, 0)", "conduction_bottom_at": "Γ", "valence_spin_splitting_meV": 0, "valence_spin_splitting_coefficient_α_eV_Å": "under 0.05", "conduction_spin_splitting_meV": 0, "conduction_spin_splitting_coefficient_α_eV_Å": "under 0.05"}, "structure": {"cell": {"a": 4.936, "c": 15.425}, "sites": [["Ba", "2a", 0, 0, 0], ["Sr", "2a", 0, 0, 0.2826], ["Zr", "2a", 0, 0, 0.6416], ["S", "2a", 0, 0, 0.4734], ["S", "2a", 0, 0, 0.8065], ["S", "4b", 0, 0.5, 0.1445]], "relaxed_in": "r²SCAN+rVV10", "starting_structure": "a calculated one from the Alexandria database"}, "ground_state": {"method": "r²SCAN+rVV10", "program": "dft", "energy_above_hull_meV_per_atom": 84, "magnetic_order": "none"}, "notes_on_the_results": {"notes": ["Without the coupling, neither edge is a threefold level that lies clear of the other bands, so no split-off energy is given.", "Spins at the valence edge: the band's two branches lie within 1 meV of each other. Near the zone-boundary point k = (0.5, 0.5, 0) they have no splitting that is linear in k, or one with a coefficient under 0.05 eV Å. The fit gives about 0.012, which is too small to be resolved here.", "Spins at the conduction edge: the band's two branches lie within 1 meV of each other. Near Γ they have no splitting that is linear in k, or one with a coefficient under 0.05 eV Å. The fit gives about 0.008, which is too small to be resolved here.", "The remaining notes are on the crystal's structure and ground state.", "At its size, the gap in r²SCAN+rVV10 is typically 20 to 40% too narrow, by our tests, and can be under half the real one."]}, "run_times": {"this_property": ["r²SCAN single point, 2 runs (7 atoms): 8 s (75 k-points) and 12 s (243 k-points) on 4 vCPUs (Intel Xeon).", "r²SCAN single point with band energies, 2 runs (7 atoms, 147 k-points): 13 s (bands at 7 k-points) and 22 s (bands at 66 k-points) on 4 vCPUs (Intel Xeon).", "r²SCAN+SOC single point with band energies (7 atoms, 72 k-points, with a search for the band edges over many further k-points): 17 s on 16 vCPUs (Intel Xeon).", "Together these used 8.2 vCPU-minutes."]}}